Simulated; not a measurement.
{"material": "amorphous SiO₂/largely crystalline HfO₂ with an oxide layer of 50% La and 50% Lu, at 10.9×10¹⁴ cations/cm²", "family": "thinner and thicker dipole layers between amorphous silica and largely crystalline hafnia", "design": {"dopant": "La", "codopant": "Lu", "share": 50, "cations": 12}, "added_cations_1e14_per_cm2": {"La": 5.44, "Lu": 5.44}, "method": "Learned potentials made this structure. NEP89 quenched the two films, and PET-MAD relaxed them, and then, with every mass set to 25 u, melted the middle of the stack at 5000 K, held it at 3200 K for 4.5 ps, cooled it to 1400 K in 9 ps and then to 100 K, and relaxed it. r²SCAN at 500 eV (PAW, Γ point, dipole correction) then relaxed it for up to 12 steps, towards 0.12 eV/Å. Atoms tagged 0 stayed where the potentials put them, and those tagged 2 moved as one body. The undoped stacks' and crystalline oxides' values were calculated beforehand in the DFT code, with the same PAW files. A threshold shift is the vacuum step of a blank, which is the same stack with a layer of HfO₂, less this stack's. The blank's layer has as many cations as this one. What HSE06 adds to the blank is taken from a blank with eight. No cell was tested for whether bonds still join the silica to the hafnia.", "check_against_measurements": "At this dose the method failed its check. With La, Al and Y, mean shifts from the blank were 0.37 V off, where predicting no shift gives 0.29, though the three came out in the measured order. From the stack with no layer, which wasn't the check's zero, they were 0.20 V off. The measured values were interpolated or scaled from other doses, and the other elements and quantities are unchecked at this one. Measured with La alone, in other stacks: −55 mV for each 10¹⁴/cm² (Suarez-Segovia et al., IEEE Electron Device Letters), and −0.35 V from a cap of unknown dose (Sato et al., VLSI Symposium 2008). No measured shift was compared for Lu.", "limits": "There is no silicon channel, gate metal or fixed charge, and the layer was put at the interface by hand. The potentials have no explicit long-range electrostatics. PET-MAD's energies favour large dipoles more than r²SCAN's do, so it probably exaggerates differences between layers. The slab's free faces can set its gap. The melt's height is fixed by an assumed volume for each oxide, which the added thickness mostly repeats.", "note": "This is one small glass. Its step scatters from glass to glass by 0.6 to 1.2 V, depending on the layer, so only the mean of many is a prediction. A state's shares are as the DFT code divides it among the atoms, and another division would give other shares.", "zero_of_the_shifts": "The blank only adds HfO₂ to HfO₂, which should shift nothing, yet its vacuum step lies 0.41 ± 0.05 V from that of the stack with no layer, for an unknown cause. So the zero of these shifts is unsure by about that much, and those from the blank were mostly more negative than the measured ones.", "threshold_shift_of_all_cells_V": {"mean": -0.626, "standard_error": 0.07, "cells": 127, "mean_from_the_stack_with_no_layer": -0.213}, "r2SCAN": {"vacuum_step_hafnia_less_silica_eV": 0.569, "slab_gap_eV": 3.943, "highest_filled_state_shares": {"Si": 0.0, "O": 0.93, "Hf": 0.04, "Lu": 0.02, "La": 0.0}, "lowest_empty_state_shares": {"Si": 0.03, "O": 0.22, "Hf": 0.01, "Lu": 0.01, "La": 0.72}, "threshold_shift_V": -1.308, "largest_force_left_eV_per_angstrom": 0.05, "dopants": {"La": {"effective_coordination_number": 5.43, "oxygen_bond_angstrom": 2.421, "share_of_its_oxygens_on_Si": 0.48, "share_of_its_oxygens_on_Hf": 0.61}, "Lu": {"effective_coordination_number": 5.43, "oxygen_bond_angstrom": 2.218, "share_of_its_oxygens_on_Si": 0.48, "share_of_its_oxygens_on_Hf": 0.44}}, "Si_O_Si_bridges": 37, "oxygens_on_one_Si": 22, "O_O_bonds": 0}, "structure_from_the_learned_potentials": {"cell_angstrom": [10.5, 10.5, 32.0], "elements": "Si O O Si Si Si Si O O Si Si O Si O O O O O O Si O O Si O O O O Si O Si O Si O O O O O O Si O O O Si O Si O Si Si O Si O Si Si O O Si O O O O O O O Si O Si O O O O O O O O O O Hf O O O O O O Hf Hf O Hf Hf Hf Hf O Hf O O Hf Hf Hf O O O O O O Hf Hf O O O O O O O Hf O O Hf O O O O O Hf O Hf O O O O O O O Hf O Hf O Hf Hf O O O Hf O Hf Hf Lu O Lu O La O O O O Lu O Lu La La Lu O O O O O O La La O O O O La Lu O", "tags": "111001111100101010001101100110101000101010111000011100101001101101110101111211211211111112111211211121221121112122111221211122121221121121112211111111111111111111111111111111", "positions_angstrom": [[1.144, 0.131, 14.999], [4.008, 4.292, 10.888], [4.338, 0.26, 12.316], [3.596, 3.694, 6.81], [5.059, 10.08, 8.629], [7.199, 2.725, 12.543], [0.99, 5.136, 17.288], [3.685, 5.948, 12.773], [0.773, 6.709, 16.887], [3.694, 5.878, 11.204], [6.963, 6.134, 8.397], [6.933, 4.547, 8.687], [3.43, 0.283, 10.966], [4.485, 0.013, 5.419], [4.755, 6.985, 10.712], [4.47, 0.942, 7.933], [3.365, 1.874, 10.416], [0.477, 1.61, 8.076], [4.698, 9.013, 7.482], [1.615, 8.083, 7.268], [1.696, 0.205, 19.688], [10.279, 5.834, 9.568], [4.222, 6.594, 6.762], [0.641, 4.488, 11.72], [6.917, 6.901, 12.425], [10.227, 4.294, 7.419], [6.672, 10.283, 8.796], [5.902, 10.317, 12.514], [0.096, 1.47, 12.63], [5.058, 1.201, 6.416], [7.826, 3.417, 11.104], [3.952, 9.093, 6.018], [9.975, 10.399, 9.866], [4.401, 7.62, 5.482], [2.312, 8.982, 6.059], [0.42, 6.954, 7.196], [2.273, 6.125, 10.439], [8.428, 6.353, 7.694], [4.255, 3.114, 9.802], [5.656, 6.439, 7.505], [1.961, 0.005, 11.391], [4.059, 3.789, 8.357], [9.421, 1.229, 13.701], [2.113, 1.786, 17.422], [7.187, 3.212, 9.596], [4.502, 2.638, 5.965], [7.608, 0.792, 7.897], [0.862, 3.185, 7.894], [8.03, 2.126, 8.768], [6.242, 7.538, 11.115], [1.558, 9.727, 16.27], [1.057, 5.06, 10.28], [9.959, 5.845, 7.935], [2.048, 3.235, 6.793], [8.759, 10.354, 13.222], [10.395, 0.1, 8.33], [7.074, 7.038, 9.772], [1.39, 3.783, 9.32], [3.802, 5.15, 6.161], [4.162, 9.811, 9.916], [0.869, 9.498, 13.897], [8.996, 0.065, 7.468], [1.763, 6.256, 14.395], [2.77, 0.971, 18.67], [0.916, 9.347, 8.069], [3.194, 5.565, 14.284], [5.749, 2.554, 9.9], [6.664, 1.23, 12.226], [6.688, 1.162, 6.581], [3.037, 3.88, 14.269], [2.917, 7.122, 7.677], [9.702, 7.864, 12.528], [6.297, 1.798, 21.765], [10.394, 5.761, 21.519], [6.306, 4.44, 21.075], [6.699, 0.333, 26.581], [7.475, 5.896, 19.122], [8.907, 7.189, 18.813], [8.629, 6.11, 24.941], [9.161, 7.659, 22.862], [1.386, 3.632, 21.861], [9.893, 4.069, 24.2], [7.683, 3.224, 16.433], [7.582, 2.782, 20.564], [9.1, 8.061, 20.732], [8.622, 4.259, 19.494], [10.114, 0.584, 20.426], [5.874, 6.404, 21.778], [0.174, 2.439, 23.239], [5.227, 5.91, 25.45], [8.039, 0.936, 20.105], [5.532, 2.307, 23.62], [8.905, 9.921, 21.844], [3.54, 9.501, 25.409], [6.691, 10.192, 21.475], [10.264, 6.016, 23.605], [7.566, 7.688, 24.235], [3.644, 4.854, 19.45], [4.035, 2.833, 22.299], [0.964, 5.159, 18.968], [6.612, 4.911, 26.424], [9.827, 9.572, 19.145], [0.332, 7.61, 24.705], [5.459, 9.952, 25.39], [2.605, 9.585, 21.392], [6.465, 8.358, 22.555], [7.373, 2.776, 24.491], [3.609, 10.188, 18.121], [2.469, 4.575, 16.842], [6.268, 6.071, 23.735], [1.951, 2.573, 24.325], [7.217, 8.951, 19.902], [2.704, 0.644, 24.153], [6.025, 7.98, 25.561], [4.865, 9.868, 20.64], [4.984, 8.659, 19.031], [0.66, 8.563, 21.245], [6.345, 0.365, 23.773], [4.585, 4.196, 24.427], [7.9, 0.832, 17.309], [3.473, 6.641, 25.953], [2.928, 4.151, 23.383], [2.914, 8.038, 22.763], [6.29, 2.058, 17.199], [8.508, 9.367, 24.852], [9.852, 0.901, 24.296], [10.376, 4.154, 16.713], [8.864, 2.497, 26.53], [4.013, 5.457, 22.065], [1.8, 5.736, 23.918], [4.42, 1.387, 24.977], [3.26, 2.737, 16.031], [10.19, 1.085, 15.199], [8.142, 1.025, 25.411], [3.65, 0.234, 22.597], [10.147, 9.428, 23.56], [8.266, 4.152, 25.626], [9.405, 2.657, 21.64], [0.884, 0.602, 22.234], [3.638, 1.95, 19.558], [2.423, 7.768, 24.708], [1.418, 9.7, 24.457], [4.546, 3.459, 20.418], [0.011, 4.02, 20.315], [8.138, 9.235, 17.704], [3.052, 8.2, 19.966], [7.978, 8.454, 13.897], [6.139, 2.81, 19.07], [2.008, 2.596, 12.527], [3.731, 7.71, 17.519], [4.957, 3.658, 16.617], [6.293, 3.824, 13.211], [5.531, 6.808, 19.727], [0.162, 7.487, 14.902], [6.51, 5.876, 17.389], [10.483, 9.797, 11.795], [4.31, 9.416, 15.863], [6.782, 5.002, 15.216], [4.314, 5.651, 17.523], [4.752, 1.234, 16.104], [6.024, 9.138, 17.35], [6.312, 9.16, 11.397], [4.421, 6.031, 15.241], [7.776, 6.512, 21.073], [8.463, 2.535, 13.601], [1.441, 8.542, 18.21], [2.243, 6.318, 20.966], [10.352, 2.228, 19.201], [8.764, 6.229, 14.376], [6.073, 9.621, 13.959], [8.924, 8.629, 15.774], [9.016, 5.744, 12.195], [9.56, 2.295, 17.091], [2.259, 1.289, 14.648]]}, "structure_after_r2SCAN": {"cell_angstrom": [10.5, 10.5, 32.0], "elements": "Si O O Si Si Si Si O O Si Si O Si O O O O O O Si O O Si O O O O Si O Si O Si O O O O O O Si O O O Si O Si O Si Si O Si O Si Si O O Si O O O O O O O Si O Si O O O O O O O O O O Hf O O O O O O Hf Hf O Hf Hf Hf Hf O Hf O O Hf Hf Hf O O O O O O Hf Hf O O O O O O O Hf O O Hf O O O O O Hf O Hf O O O O O O O Hf O Hf O Hf Hf O O O Hf O Hf Hf Lu O Lu O La O O O O Lu O Lu La La Lu O O O O O O La La O O O O La Lu O", "tags": "111001111100101010001101100110101000101010111000011100101001101101110101111211211211111112111211211121221121112122111221211122121221121121112211111111111111111111111111111111", "positions_angstrom": [[0.988, 0.205, 14.992], [3.976, 4.294, 10.891], [4.222, 0.241, 12.289], [3.596, 3.694, 6.81], [5.059, 10.08, 8.629], [7.07, 2.751, 12.531], [0.773, 5.199, 17.259], [3.552, 6.017, 12.735], [0.565, 6.774, 16.859], [3.645, 5.884, 11.174], [6.963, 6.134, 8.397], [6.933, 4.547, 8.687], [3.351, 0.278, 10.919], [4.485, 0.013, 5.419], [4.715, 6.976, 10.674], [4.47, 0.942, 7.933], [3.329, 1.876, 10.387], [0.477, 1.61, 8.076], [4.698, 9.013, 7.482], [1.615, 8.083, 7.268], [1.427, 0.293, 19.638], [10.252, 5.829, 9.563], [4.222, 6.594, 6.762], [0.613, 4.504, 11.711], [6.83, 6.907, 12.42], [10.227, 4.294, 7.419], [6.672, 10.283, 8.796], [5.792, 10.331, 12.493], [-0.015, 1.508, 12.594], [5.058, 1.201, 6.416], [7.758, 3.432, 11.112], [3.952, 9.093, 6.018], [9.936, 10.406, 9.849], [4.401, 7.62, 5.482], [2.312, 8.982, 6.059], [0.42, 6.954, 7.196], [2.245, 6.121, 10.371], [8.428, 6.353, 7.694], [4.231, 3.117, 9.807], [5.656, 6.439, 7.505], [1.872, 0.01, 11.314], [4.059, 3.789, 8.357], [9.297, 1.267, 13.657], [1.871, 1.879, 17.37], [7.166, 3.208, 9.593], [4.502, 2.638, 5.965], [7.608, 0.792, 7.897], [0.862, 3.185, 7.894], [8.03, 2.126, 8.768], [6.188, 7.542, 11.097], [1.365, 9.8, 16.267], [1.027, 5.058, 10.27], [9.959, 5.845, 7.935], [2.048, 3.235, 6.793], [8.639, 10.389, 13.177], [10.395, 0.1, 8.33], [7.047, 7.048, 9.765], [1.39, 3.783, 9.32], [3.802, 5.15, 6.161], [4.112, 9.814, 9.881], [0.765, 9.565, 13.882], [8.996, 0.065, 7.468], [1.571, 6.329, 14.312], [2.506, 1.08, 18.644], [0.916, 9.347, 8.069], [3.006, 5.638, 14.23], [5.724, 2.55, 9.876], [6.531, 1.256, 12.203], [6.688, 1.162, 6.581], [2.852, 3.956, 14.23], [2.917, 7.122, 7.677], [9.599, 7.895, 12.518], [6.021, 1.932, 21.738], [10.088, 5.888, 21.462], [6.036, 4.575, 20.973], [6.405, 0.448, 26.539], [7.198, 5.994, 19.107], [8.639, 7.279, 18.793], [8.335, 6.225, 24.899], [8.871, 7.771, 22.831], [1.1, 3.775, 21.823], [9.599, 4.184, 24.158], [7.467, 3.322, 16.391], [7.293, 2.88, 20.513], [8.813, 8.155, 20.71], [8.341, 4.351, 19.443], [9.839, 0.682, 20.389], [5.576, 6.516, 21.726], [-0.121, 2.554, 23.197], [4.933, 6.025, 25.408], [7.761, 1.037, 20.08], [5.235, 2.428, 23.589], [8.645, 10.027, 21.806], [3.246, 9.616, 25.367], [6.41, 10.317, 21.447], [9.968, 6.129, 23.571], [7.272, 7.803, 24.193], [3.388, 4.98, 19.404], [3.739, 2.931, 22.278], [0.702, 5.229, 18.928], [6.317, 5.026, 26.383], [9.564, 9.684, 19.095], [0.037, 7.726, 24.663], [5.165, 10.067, 25.348], [2.339, 9.69, 21.358], [6.184, 8.474, 22.509], [7.079, 2.891, 24.449], [3.401, 10.326, 18.119], [2.259, 4.671, 16.808], [5.961, 6.19, 23.677], [1.657, 2.688, 24.284], [6.95, 9.068, 19.871], [2.409, 0.76, 24.111], [5.731, 8.095, 25.519], [4.599, 10.0, 20.614], [4.732, 8.788, 19.006], [0.403, 8.665, 21.185], [6.05, 0.48, 23.732], [4.291, 4.312, 24.386], [7.674, 0.93, 17.273], [3.179, 6.756, 25.911], [2.63, 4.255, 23.356], [2.654, 8.135, 22.725], [6.062, 2.171, 17.164], [8.214, 9.482, 24.81], [9.558, 1.016, 24.254], [10.187, 4.214, 16.636], [8.57, 2.612, 26.488], [3.737, 5.526, 22.005], [1.506, 5.851, 23.876], [4.126, 1.502, 24.935], [3.052, 2.84, 16.013], [10.04, 1.137, 15.161], [7.847, 1.14, 25.369], [3.372, 0.326, 22.574], [9.852, 9.543, 23.542], [7.971, 4.267, 25.584], [9.117, 2.779, 21.597], [0.608, 0.736, 22.187], [3.296, 2.089, 19.571], [2.129, 7.883, 24.666], [1.124, 9.815, 24.415], [4.252, 3.584, 20.4], [-0.283, 4.124, 20.282], [7.895, 9.328, 17.663], [2.804, 8.294, 19.936], [7.836, 8.492, 13.865], [5.837, 2.864, 19.037], [1.942, 2.59, 12.502], [3.485, 7.839, 17.472], [4.744, 3.767, 16.594], [6.143, 3.836, 13.184], [5.265, 6.924, 19.66], [0.011, 7.573, 14.916], [6.281, 5.972, 17.346], [10.396, 9.813, 11.798], [4.082, 9.518, 15.847], [6.573, 5.095, 15.197], [4.09, 5.782, 17.505], [4.542, 1.336, 16.068], [5.791, 9.215, 17.314], [6.231, 9.17, 11.38], [4.204, 6.121, 15.209], [7.486, 6.625, 21.051], [8.333, 2.564, 13.584], [1.173, 8.625, 18.227], [1.938, 6.421, 20.956], [10.087, 2.328, 19.166], [8.628, 6.291, 14.385], [5.942, 9.641, 13.94], [8.742, 8.716, 15.751], [8.982, 5.746, 12.262], [9.337, 2.375, 17.061], [2.107, 1.348, 14.626]]}, "run_times": ["melt and quench of 2 cells with the learned potential PET-MAD, 64 runs (174 atoms): 2,757 to 5,370 s each on 4 vCPUs (AMD EPYC, Intel Xeon).", "r²SCAN relaxation, 128 runs (174 atoms): 119 to 1,285 s each on 16 vCPUs (AMD EPYC, Intel Xeon).", "HSE06 single point, 3 runs (174 atoms): 583 to 1,109 s each on 16 vCPUs (AMD EPYC, Intel Xeon)."]}